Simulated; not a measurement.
{"formula": "Y2HfAl9", "space_group": "P4/mmm", "property": "electric field gradients and quadrupole couplings", "method": {"name": "r²SCAN", "program": "dft", "known_error": "In our tests on 74 crystals, 83 quadrupole couplings of various elements lay typically 10% from the measured ones, and within 25% four times in five, though small ones can be far off."}, "notes": ["The gradients are for atoms at rest. Vzz is the tensor's principal value of largest size. A coupling is the size of eQVzz/h, for the isotope's tabulated quadrupole moment Q (Stone, IAEA, INDC(NDS)-0833, 2021). A site's number counts its element's sites in the structure's order.", "Spin–orbit coupling is left out, which can move the gradients at and beside Hf. In our tests it moved some heavy elements' by next to nothing, and Bi's in Bi₂Se₃ by over half."], "caution": "Some of these results are doubtful; see the notes after them.", "values": {"sites": {"Y": {"Vzz_1e21_V_per_m2": 1.82, "asymmetry": 0.0}, "Hf": {"Vzz_1e21_V_per_m2": -8.29, "asymmetry": 0.0, "isotope": "177Hf", "quadrupole_coupling_size_MHz": 676, "highest_NQR_line_MHz": 145}, "Al1": {"Vzz_1e21_V_per_m2": 2.07, "asymmetry": 0.0, "Vzz_axis": "along c", "isotope": "27Al", "quadrupole_coupling_size_MHz": 7.35, "highest_NQR_line_MHz": 2.21}, "Al2": {"Vzz_1e21_V_per_m2": 2.02, "asymmetry": 0.02, "Vzz_axis": "at right angles to c", "isotope": "27Al", "quadrupole_coupling_size_MHz": 7.15, "highest_NQR_line_MHz": 2.14}, "Al3": {"Vzz_1e21_V_per_m2": 2.16, "asymmetry": 0.0, "Vzz_axis": "along c", "isotope": "27Al", "quadrupole_coupling_size_MHz": 7.65, "highest_NQR_line_MHz": 2.3}, "Al4": {"Vzz_1e21_V_per_m2": 2.23, "asymmetry": 0.02, "Vzz_axis": "at right angles to c", "isotope": "27Al", "quadrupole_coupling_size_MHz": 7.91, "highest_NQR_line_MHz": 2.37}}}, "structure": {"cell": {"a": 4.185, "c": 12.519}, "sites": [["Y", "2g", 0, 0, 0.3288], ["Hf", "1a", 0, 0, 0], ["Al", "1c", 0.5, 0.5, 0], ["Al", "2e", 0, 0.5, 0.5], ["Al", "2h", 0.5, 0.5, 0.3302], ["Al", "4i", 0, 0.5, 0.1587]], "relaxed_in": "r²SCAN", "starting_structure": "a calculated one, made by putting other elements into a structure from the Materials Project or the Crystallography Open Database and relaxing it with the learned potential PET-OMat"}, "ground_state": {"method": "r²SCAN", "program": "dft", "energy_above_hull_meV_per_atom": 28, "magnetic_order": "none"}, "notes_on_the_results": {"notes": ["By Löwdin's projections, Al1's p orbital along the axis of Vzz holds 0.62 electrons, and the two across it 0.76 each on average; Al3's p orbital along the axis of Vzz holds 0.62 electrons, and the two across it 0.75 each on average; Al4's p orbital along the axis of Vzz holds 0.62 electrons, and the two across it 0.76 each on average. These counts move charge from anions to cations, so they compare only between sites with like neighbours, and to about 0.03 electron. In our tests an imbalance of under 0.2 electron followed the gradient poorly.", "At Y and Hf, a coarser mesh of k-points may change the gradient by up to a quarter, or by 0.04 × 10²¹ V/m² where it is small."]}, "run_times": {"this_property": ["r²SCAN single point with electric field gradients (12 atoms, 864 k-points): 7 s on 16 vCPUs (AMD EPYC).", "r²SCAN single point with electric field gradients (12 atoms, 392 k-points): 14 s on 4 vCPUs (AMD EPYC).", "r²SCAN single point (12 atoms, 392 k-points): 19 s on 4 vCPUs (AMD EPYC).", "Together these used 4.1 vCPU-minutes."]}}